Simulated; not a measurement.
{"formula": "LaYBiO2", "space_group": "I4mm", "property": "plasma frequency and Fermi velocity", "method": {"name": "r²SCAN", "program": "The DFT code and BoltzTraP2 26.3.1", "known_error": "In our tests on 28 metals, its plasma frequencies missed the measured ones by 13% in the median and were mostly too high, most of all in the magnets Fe and FeSn, at 1.7 and 2.6 times the measured."}, "notes": ["BoltzTraP2 interpolated the bands from 8846 irreducible k-points. The sums over the Fermi surface are at 300 K, without spin–orbit coupling. The plasma frequency is Drude's, unscreened. All electrons are taken to have one mean free path λ, which isn't calculated. Correlations that make electrons heavier are left out."], "structure": {"cell": {"a": 3.968, "c": 13.899}, "sites": [["La", "2a", 0, 0, 0], ["Y", "2a", 0, 0, 0.333], ["Bi", "2a", 0, 0, 0.671], ["O", "4b", 0, 0.5, 0.4087]], "relaxed_in": "r²SCAN", "starting_structure": "a calculated one from the Open Quantum Materials Database"}, "values": {"plasma_frequency_eV": 4.44, "rms_fermi_velocity_1e5_m_per_s": 11.0, "resistivity_times_mean_free_path_1e-16_ohm_m2": 27.4, "lowest_plasma_frequency_eV": 0.22, "highest_plasma_frequency_eV": 5.44, "resistivity_times_mean_free_path_along_best_axis_1e-16_ohm_m2": 18.3, "resistivity_times_mean_free_path_along_worst_axis_1e-16_ohm_m2": null}, "ground_state": {"method": "r²SCAN", "program": "dft", "energy_above_hull_meV_per_atom": 20, "magnetic_order": "none"}, "notes_on_the_results": {"notes": ["The plasma frequency is 5.44 eV in the ab plane and 0.22 along c, with a root mean square of 4.44. On their own k-mesh, these sums have 0.14 states per eV and atom at the Fermi level.", "The resistivity times λ is 18.3 × 10⁻¹⁶ Ω m² in the ab plane and 10000 along c, with a harmonic mean of 27.4. A product of over 999 isn't given as a value, since it is only rough, and the k-mesh's noise can make it far too low."]}, "run_times": {"this_property": ["r²SCAN single point with band energies, 7 runs (5 atoms, 400 k-points): from 13 s (bands at 87 k-points) to 27 s (bands at 320 k-points) on 4 vCPUs (AMD EPYC), summing to 2.3 min.", "r²SCAN single point with band energies, 6 runs (5 atoms, 400 k-points): from 11 s (bands at 525 k-points) to 36 s (bands at 3,159 k-points) on 16 vCPUs (AMD EPYC), summing to 2.5 min.", "BoltzTraP2, band interpolation and Boltzmann transport, 5 runs (5 atoms, 2 bands): from 4 s (180 irreducible k-points) to 1.7 min (3,159 irreducible k-points) on 4 vCPUs (AMD EPYC), summing to 2.3 min.", "BoltzTraP2, band interpolation and Boltzmann transport (5 atoms, 2 bands, 8,846 irreducible k-points): 10 min on 32 vCPUs (AMD EPYC).", "Together these used 6.4 vCPU-hours."]}}